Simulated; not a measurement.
{"formula": "Ca5Zn2Ga", "space_group": "I4/mcm", "property": "plasma frequency and Fermi velocity", "method": {"name": "r²SCAN", "program": "The DFT code and BoltzTraP2 26.3.1", "known_error": "In our tests on 28 metals, its plasma frequencies missed the measured ones by 13% in the median and were mostly too high, most of all in the magnets Fe and FeSn, at 1.7 and 2.6 times the measured."}, "notes": ["BoltzTraP2 interpolated the bands from 728 irreducible k-points. The sums over the Fermi surface are at 300 K, without spin–orbit coupling. The plasma frequency is Drude's, unscreened. All electrons are taken to have one mean free path λ, which isn't calculated. Correlations that make electrons heavier are left out.", "These are the figures of the magnetic order that is given, and can change much with that order."], "caution": "The crystal's structure or ground state is in some doubt; see the notes after the results.", "structure": {"cell": {"a": 7.687, "c": 15.755}, "sites": [["Ca", "4c", 0, 0, 0], ["Ca", "16l", 0.179, 0.679, 0.1489], ["Zn", "8h", 0.3894, 0.8894, 0], ["Ga", "4a", 0, 0, 0.25]], "relaxed_in": "r²SCAN", "starting_structure": "a calculated one from the Alexandria database"}, "values": {"plasma_frequency_eV": 2.84, "rms_fermi_velocity_1e5_m_per_s": 4.06, "resistivity_times_mean_free_path_1e-16_ohm_m2": 26.2, "lowest_plasma_frequency_eV": 2.1, "highest_plasma_frequency_eV": 3.15, "resistivity_times_mean_free_path_along_best_axis_1e-16_ohm_m2": 21.9, "resistivity_times_mean_free_path_along_worst_axis_1e-16_ohm_m2": 43.2, "spin_polarisation_of_current_percent": 20}, "ground_state": {"method": "r²SCAN", "program": "dft", "energy_above_hull_meV_per_atom": 1, "magnetic_order": "ferromagnetic", "kind_of_order_is_decided_in_this_method": false}, "notes_on_the_results": {"notes": ["The plasma frequency is 3.15 eV in the ab plane and 2.10 along c, with a root mean square of 2.84.", "The resistivity times λ is 21.9 × 10⁻¹⁶ Ω m² in the ab plane and 43.2 along c, with a harmonic mean of 26.2.", "The mean plasma frequency is 2.20 eV for the majority spin and 1.80 eV for the minority spin, which add in squares. In these sums the two spins have 0.36 and 0.19 states per eV and atom, with root-mean-square velocities of 3.89 and 4.36 × 10⁵ m/s. With one relaxation time, the current's spin polarisation is 20%, in favour of the majority spin.", "The remaining notes are on the crystal's structure and ground state.", "The magnetic order is undecided, since no order with opposed spins was tried. DFT often gives a metal weak moments that the real one lacks, so this one's may not be real."]}, "run_times": {"this_property": ["r²SCAN single point with band energies, 9 runs (16 atoms, 200 k-points, spin-polarised): from 36 s (bands at 22 k-points) to 2.5 min (bands at 728 k-points) on 16 vCPUs (AMD EPYC), summing to 13 min.", "BoltzTraP2, band interpolation and Boltzmann transport, 5 runs (16 atoms, 21 bands): from 3 s (22 irreducible k-points) to 8 s (728 irreducible k-points) on 4 vCPUs (AMD EPYC), summing to 23 s.", "Together these used 3.5 vCPU-hours."]}}